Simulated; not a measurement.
{"formula": "Ca5Ga6O14", "space_group": "Cmc2_1", "property": "phonon spectrum", "method": {"name": "harmonic phonons by finite displacements in r²SCAN", "program": "The DFT code for the forces and phonopy 4.13 for the interpolation, with our own scripts for the force constants and sums", "known_error": "In our tests of r²SCAN on insulators without moments, the highest optical frequency at Γ, without any longitudinal shift, was typically 1.3% from the measured one (91 crystals) and the entropy at 298 K 1.2% (62), with nine in ten within about 6 and 4%, but one soft polar mode was 30% too low."}, "notes": ["The force constants are from frozen waves at 6 distinct wavevectors, on a superlattice that is at least 16 Å across.", "The LO–TO splitting is from Born charges and ε∞ found by perturbation theory with r²SCAN.", "The optical frequencies at Γ are without the shift of the longitudinal modes.", "The sums over the modes are given whether or not the crystal survives to each temperature, and leave out anharmonicity and thermal expansion.", "An instability between the calculated wavevectors could be missed, as could a weak one to a uniform strain.", "The Debye temperature is that of a Debye spectrum with the same mean frequency, and can lie far from the usual one, which rests on the sound waves.", "The dispersion's lines are in the reciprocal axes of the conventional cell, and run from Γ up to the wave that doubles the primitive cell. A point with * is interpolated, which is least sure for the lowest branches, and can make a real mode imaginary. At ζ = 0 the longitudinal modes have their shift for that direction. Only the lowest and the highest modes are listed, and … stands for the rest.", "Wavevectors q are in the reciprocal axes of the conventional cell.", "The remaining notes are on the crystal's structure and ground state.", "The gap in r²SCAN is typically 20 to 30% too narrow, by our tests."], "values": {"has_imaginary_modes": false, "highest_frequency_cm-1": 802, "optical_frequencies_at_gamma_cm-1": [59, 75, 76, 81, 91, 98, 98, 99, 110, 111, 112, 115, 116, 119, 123, 125, 128, 131, 132, 136, 140, 144, 146, 148, 153, 154, 157, 165, 167, 168, 171, 172, 173, 176, 179, 180, 184, 185, 186, 194, 194, 198, 201, 201, 211, 213, 215, 216, 219, 221, 222, 226, 227, 229, 234, 238, 239, 243, 246, 250, 256, 261, 261, 269, 272, 272, 273, 276, 283, 283, 286, 286, 296, 296, 303, 303, 308, 311, 313, 318, 318, 324, 327, 332, 334, 334, 347, 352, 357, 362, 373, 375, 377, 378, 388, 409, 415, 422, 432, 455, 455, 483, 488, 499, 500, 501, 508, 518, 519, 527, 527, 528, 533, 537, 539, 543, 553, 554, 579, 579, 592, 621, 623, 634, 642, 643, 646, 647, 648, 654, 658, 662, 670, 676, 676, 681, 702, 716, 723, 726, 727, 749, 750, 763, 764, 786, 786], "highest_longitudinal_frequency_at_gamma_cm-1": 802, "frequencies_at_zone_boundary_cm-1": {"q = (0, 0, 1/2)": [37, 37, 51, 51, 84, 84, 89, 89, 96, 96, 100, 100, 112, 112, 112, 112, 119, 119, 125, 125, 136, 136, 136, 136, 142, 142, 147, 147, 160, 160, 161, 161, 166, 166, 176, 176, 182, 182, 184, 184, 186, 186, 194, 194, 196, 196, 204, 204, 208, 208, 219, 219, 221, 221, 230, 230, 236, 236, 241, 241, 241, 241, 254, 254, 262, 262, 271, 271, 275, 275, 277, 277, 290, 290, 297, 297, 299, 299, 312, 312, 316, 316, 317, 317, 327, 327, 335, 335, 343, 343, 346, 346, 359, 359, 385, 385, 394, 394, 413, 413, 415, 415, 458, 458, 488, 488, 501, 501, 502, 502, 523, 523, 528, 528, 529, 529, 546, 546, 547, 547, 579, 579, 594, 594, 622, 622, 643, 643, 643, 643, 652, 652, 658, 658, 673, 673, 678, 678, 702, 702, 725, 725, 729, 729, 750, 750, 764, 764, 786, 786], "q = (1, 0, 0)": [48, 58, 65, 70, 83, 84, 87, 88, 94, 94, 99, 100, 103, 106, 114, 117, 118, 122, 127, 128, 131, 136, 141, 142, 142, 146, 149, 151, 156, 157, 161, 162, 162, 170, 171, 175, 180, 181, 184, 187, 189, 191, 191, 194, 195, 196, 198, 200, 205, 208, 209, 219, 219, 221, 224, 229, 236, 239, 240, 241, 241, 246, 251, 255, 255, 258, 259, 266, 267, 276, 277, 283, 284, 288, 292, 293, 294, 297, 310, 310, 311, 312, 322, 325, 335, 337, 337, 346, 350, 355, 356, 362, 366, 369, 374, 374, 381, 409, 411, 413, 427, 435, 453, 456, 487, 488, 493, 498, 512, 516, 516, 518, 521, 525, 532, 532, 539, 540, 555, 558, 568, 576, 578, 586, 627, 634, 638, 639, 641, 642, 650, 662, 663, 664, 676, 677, 684, 687, 691, 703, 711, 726, 730, 731, 738, 746, 764, 766, 785, 795], "q = (1/2, 1/2, 0)": [59, 62, 65, 68, 73, 76, 85, 101, 103, 105, 108, 108, 113, 115, 117, 119, 123, 124, 125, 132, 133, 135, 137, 138, 142, 142, 146, 148, 150, 150, 153, 162, 163, 164, 165, 174, 175, 176, 177, 183, 184, 185, 189, 193, 197, 199, 204, 206, 209, 214, 215, 217, 219, 220, 230, 232, 235, 238, 243, 245, 246, 251, 254, 256, 256, 258, 260, 261, 265, 267, 276, 281, 289, 292, 295, 300, 300, 302, 306, 308, 314, 317, 324, 327, 330, 337, 337, 343, 344, 347, 350, 359, 365, 369, 378, 379, 383, 408, 409, 420, 427, 432, 454, 455, 486, 488, 497, 505, 507, 508, 518, 518, 526, 526, 533, 534, 537, 540, 542, 548, 577, 577, 599, 604, 611, 614, 637, 639, 646, 647, 647, 657, 661, 663, 667, 671, 685, 687, 705, 707, 713, 718, 728, 729, 745, 748, 765, 765, 787, 794], "q = (1, 0, 1/2)": [60, 60, 68, 68, 85, 85, 89, 89, 95, 95, 99, 99, 102, 102, 107, 107, 116, 116, 118, 118, 127, 127, 136, 136, 145, 145, 157, 157, 162, 162, 171, 171, 176, 176, 178, 178, 183, 183, 183, 183, 190, 190, 191, 191, 200, 200, 201, 201, 207, 207, 214, 214, 216, 216, 224, 224, 230, 230, 233, 233, 246, 246, 252, 252, 255, 255, 258, 258, 276, 276, 282, 282, 288, 288, 293, 293, 298, 298, 307, 307, 316, 316, 327, 327, 331, 331, 340, 340, 342, 342, 363, 363, 377, 377, 380, 380, 395, 395, 403, 403, 415, 415, 456, 456, 488, 488, 494, 494, 514, 514, 516, 516, 529, 529, 533, 533, 549, 549, 560, 560, 567, 567, 580, 580, 630, 630, 639, 639, 641, 641, 656, 656, 664, 664, 677, 677, 686, 686, 692, 692, 724, 724, 729, 729, 741, 741, 765, 765, 789, 789], "q = (1/2, 1/2, 1/2)": [64, 64, 72, 72, 81, 81, 86, 86, 94, 94, 106, 106, 114, 114, 116, 116, 125, 125, 126, 126, 134, 134, 140, 140, 143, 143, 152, 152, 155, 155, 161, 161, 167, 167, 171, 171, 173, 173, 178, 178, 183, 183, 191, 191, 194, 194, 205, 205, 207, 207, 215, 215, 218, 218, 228, 228, 237, 237, 241, 241, 247, 247, 255, 255, 260, 260, 262, 262, 267, 267, 282, 282, 290, 290, 295, 295, 302, 302, 309, 309, 318, 318, 326, 326, 329, 329, 338, 338, 347, 347, 352, 352, 374, 374, 386, 386, 393, 393, 402, 402, 416, 416, 456, 456, 488, 488, 499, 499, 507, 507, 520, 520, 527, 527, 535, 535, 538, 538, 559, 559, 571, 571, 604, 604, 611, 611, 638, 638, 645, 645, 654, 654, 662, 662, 671, 671, 683, 683, 704, 704, 720, 720, 726, 726, 746, 746, 765, 765, 789, 789]}, "dispersion_cm-1": {"(ζ, 0, 0)": {"ζ = 0": [0, 0, 0, 59, 75, 81, 82, 91, 98, 98, 103, 110, 111, 112, 115, 117, 119, "…", 750, 763, 765, 786, 802], "ζ = 1/2*": [37, 40, 72, 73, 84, 90, 92, 94, 96, 99, 100, 104, 106, 110, 112, "…", 748, 763, 765, 786, 798], "ζ = 1": [48, 58, 65, 70, 83, 84, 87, 88, 94, 94, 99, 100, 103, 106, 114, "…", 746, 764, 766, 785, 795]}, "(0, ζ, 0)": {"ζ = 0": [0, 0, 0, 59, 75, 76, 81, 91, 98, 98, 99, 110, 112, 114, 115, 116, 119, "…", 751, 765, 765, 786, 786], "ζ = 1/2*": [37, 50, 58, 71, 73, 85, 89, 93, 95, 97, 100, 105, 108, 111, 115, "…", 749, 765, 766, 785, 791], "ζ = 1": [48, 58, 65, 70, 83, 84, 87, 88, 94, 94, 99, 100, 103, 106, 114, "…", 746, 764, 766, 785, 795]}, "(0, 0, ζ)": {"ζ = 0": [0, 0, 0, 59, 75, 76, 81, 91, 98, 98, 99, 110, 111, 112, 115, 116, 119, "…", 751, 763, 766, 786, 786], "ζ = 1/4*": [19, 27, 51, 52, 69, 79, 84, 90, 95, 97, 97, 110, 110, 112, 114, "…", 751, 763, 766, 786, 786], "ζ = 1/2": [37, 37, 51, 51, 84, 84, 89, 89, 96, 96, 100, 100, 112, 112, 112, 112, 119, 119, 125, 125, 136, 136, 136, 136, 142, 142, 147, 147, 160, 160, "…", 725, 725, 729, 729, 750, 750, 765, 765, 786, 786]}}, "density_of_states": {"bin_width_cm-1": 40, "percent_of_modes": [0, 3, 8, 9, 10, 9, 8, 7, 7, 4, 3, 1, 5, 6, 2, 3, 6, 3, 4, 3]}, "mean_frequency_cm-1": 350, "mean_frequency_by_element_cm-1": {"Ca": 214, "Ga": 253, "O": 439}, "debye_temperature_of_the_mean_frequency_K": 671, "widest_gap_cm-1": 24, "branch_groups": [{"branches": 102, "range_cm-1": [0, 445], "kinetic_energy_percent": {"O": 41, "Ga": 30, "Ca": 29}}, {"branches": 2, "range_cm-1": [453, 459], "kinetic_energy_percent": {"O": 82, "Ga": 17}}, {"branches": 40, "range_cm-1": [483, 731], "kinetic_energy_percent": {"O": 86, "Ga": 13}}, {"branches": 2, "range_cm-1": [738, 751], "kinetic_energy_percent": {"O": 92}}, {"branches": 2, "range_cm-1": [763, 766], "kinetic_energy_percent": {"O": 94}}, {"branches": 2, "range_cm-1": [785, 802], "kinetic_energy_percent": {"O": 92}}], "zero_point_energy_meV_per_atom": 65.0, "vibrational_free_energy_meV_per_atom": {"50 K": 65, "100 K": 63, "200 K": 54, "298 K": 37, "600 K": -52, "1000 K": -226}, "vibrational_entropy_J_per_K_mol_atoms": {"50 K": 1.3, "100 K": 5.1, "200 K": 13.3, "298 K": 20.2, "600 K": 35.3, "1000 K": 47.4}, "isochoric_heat_capacity_J_per_K_mol_atoms": {"50 K": 3.0, "100 K": 8.4, "200 K": 15.5, "298 K": 19.2, "600 K": 23.1, "1000 K": 24.3}, "isochoric_specific_heat_at_298_K_J_per_g_K": 0.571, "mean_on_site_force_constant_N_per_m": {"Ca": 131, "Ga": 384, "O": 222}, "rms_displacement_along_one_axis_at_298_K_Å": {"Ca": 0.094, "Ga": 0.075, "O": 0.096}, "rms_displacement_along_one_axis_at_0_K_Å": {"Ca": 0.05, "Ga": 0.038, "O": 0.059}, "rms_displacement_by_axis_at_298_K_Å": {"Ca": {"a": 0.102, "b": 0.093, "c": 0.087}, "Ga": {"a": 0.077, "b": 0.075, "c": 0.072}, "O": {"a": 0.1, "b": 0.102, "c": 0.086}}}, "structure": {"cell": {"a": 11.49, "b": 11.269, "c": 10.473}, "sites": [["Ca", "4a", 0, 0.0268, 0], ["Ca", "8b", 0.1427, 0.316, 0.0452], ["Ca", "8b", 0.1586, 0.3999, 0.4974], ["Ga", "4a", 0, 0.1997, 0.3049], ["Ga", "4a", 0, 0.4997, 0.2799], ["Ga", "8b", 0.1437, 0.1453, 0.7371], ["Ga", "8b", 0.244, 0.097, 0.2687], ["O", "4a", 0, 0.1129, 0.6723], ["O", "4a", 0, 0.2005, 0.1314], ["O", "4a", 0, 0.3534, 0.3672], ["O", "4a", 0, 0.4884, 0.1082], ["O", "8b", 0.1253, 0.1245, 0.3794], ["O", "8b", 0.1263, 0.4342, 0.8665], ["O", "8b", 0.1608, 0.1494, 0.9096], ["O", "8b", 0.2138, 0.2781, 0.6626], ["O", "8b", 0.2346, 0.028, 0.654]], "relaxed_in": "r²SCAN", "starting_structure": "a calculated one from the Materials Project"}, "ground_state": {"method": "r²SCAN", "program": "dft", "energy_above_hull_meV_per_atom": 2, "magnetic_order": "none"}, "notes_on_the_results": {"notes": ["The zone's boundary is listed only where a wave doubles the cell. The softest mode there has 50% of its kinetic energy on Ga, 27% on O and 24% on Ca, and moves the atoms mostly along a. O moves furthest."]}, "run_times": {"this_property": ["r²SCAN single point (50 atoms, 16 k-points): 53 s on 4 vCPUs (AMD EPYC).", "r²SCAN single point, 355 runs: from 11 s (50 atoms, 16 k-points) to 89 s (100 atoms, 8 k-points) on 16 vCPUs (AMD EPYC), summing to 3.6 h.", "r²SCAN DFPT permittivity and Born charges with their ground state (50 atoms, 16 k-points, further k-points of its own for the field's response): 72 s on 16 vCPUs (AMD EPYC).", "phonopy, phonon spectrum and thermal properties from given force constants (50 atoms): 25 s on 4 vCPUs (Intel Xeon).", "phonopy, phonon density of states from given force constants (50 atoms): 3 s on 4 vCPUs (Intel Xeon).", "phonopy, phonon dispersion from given force constants (50 atoms): 3 s on 4 vCPUs (Intel Xeon).", "Together these used 58 vCPU-hours."]}}